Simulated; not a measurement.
{"formula": "Hf8In", "space_group": "I4/mmm", "property": "orbital make-up of the electronic states", "method": {"name": "r²SCAN, with Löwdin's projections of the states", "program": "our DFT code", "known_error": "In our tests on 61 crystals, our DFT code and VASP agreed within 0.05 eV on a centre and 1 point on a share nine times in ten, but another choice of orbitals often changes a share by 10 to 60% of itself, and typically moves a centre by 0.1 eV, or by 0.3 for an early metal's d and 0.7 for a metal's p."}, "notes": ["Our DFT code projects the states on free atoms' orbitals, made orthogonal by Löwdin's method, and our own script averages over energy, so counts and shares are approximate.", "A shell's centre is the mean energy of the middle 80% of its filled states, over all its element's atoms, and its marks are the means around their 10% and 90% points. Its count includes its share of the bonds, so a formally empty shell has one too.", "Energies are from the Fermi level, and states are counted down to −17 eV. A shell may have gaps between its marks, so its centre is a mean and needn't be a level. Weight in a distant band can pull a mark far out, and the centre too.", "Densities of states are of both spins, and are converged to about 5%, except beside narrow peaks and in dips. Those at the Fermi level are averaged over about 0.1 eV, so beside a steep edge they take in its tail.", "The rest of the states lies in shells that aren't named, such as most elements' outer s, or in no orbital, as between the atoms. Most metals' empty p shells aren't projected on, so their neighbours' counts and shares take in part of that weight.", "These states are calculated without spin–orbit coupling, which would split Hf 5d and In 5p."], "values": {"filled_shells": {"Hf 5d": {"electrons_per_atom": 3.0, "centre_eV": -1.57, "lower_mark_eV": -3.5, "upper_mark_eV": -0.3}, "In 5s": {"electrons_per_atom": 1.1, "centre_eV": -6.32, "lower_mark_eV": -7.6, "upper_mark_eV": -3.3}, "In 5p": {"electrons_per_atom": 2.6, "centre_eV": -2.48, "lower_mark_eV": -5.0, "upper_mark_eV": -0.6}}, "states_at_the_fermi_level_per_eV_per_atom": 0.84, "mean_states_per_eV_per_atom_in_ranges_from_the_fermi_level": {"−1.5 to 0 eV": 1.09, "−0.3 to 0 eV": 0.91, "0 to 0.3 eV": 0.95, "0 to 1.5 eV": 1.0}, "shares_at_the_fermi_level_percent": {"Hf 5d": 82, "In 5p": 4, "In 5s": 1, "the rest": 14}, "states_at_the_fermi_level_per_eV_per_atom_of_its_element": {"Hf 5d": 0.77, "In 5s": 0.071, "In 5p": 0.27}}, "structure": {"cell": {"a": 9.574, "c": 4.352}, "sites": [["Hf", "8h", 0.331, 0.331, 0], ["Hf", "8i", 0.3356, 0, 0], ["In", "2a", 0, 0, 0]], "relaxed_in": "r²SCAN", "starting_structure": "a calculated one from the Alexandria database"}, "ground_state": {"method": "r²SCAN", "program": "our DFT code", "energy_above_hull_meV_per_atom": 19, "magnetic_order": "none"}, "notes_on_the_results": {"notes": ["Within 1.5 eV of the Fermi level the density of states, per eV and atom and averaged over about 0.1 eV, is highest (1.41) at +0.95 eV. Within 1.5 eV of the Fermi level it is lowest (0.72) at −0.10 eV."]}, "run_times": {"this_property": ["Our DFT code, r²SCAN single point with density of states (9 atoms, 9×9×9 k-mesh, 17×17×17 k-mesh for the density of states): 48 s on 16 vCPUs (AMD EPYC)."]}}